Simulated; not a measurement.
{"property": "migration barrier of a dopant or an impurity", "host": "Y2O3", "host_structure": "bixbyite", "guest": "Al", "defect": "interstitial Al", "charge": 3, "unpaired_electrons": 0, "choice_of_charge": "A rough first look in r²SCAN tried the charges +3 and +1. This one was taken as the lowest of those over part of the gap. It needn't be the stable one at a given Fermi level.", "definition": "The highest point of the lowest path that was found on which the guest can travel without end in at least one direction, counted from the defect's lowest form (a form is a relaxed local minimum), at a fixed charge and spin. As for diffusion in equilibrium, the path needn't pass through that form, though a guest that starts there has to get out of it first. The guest may take a host atom's site while that atom stays beside it (within 3.3 Å for the lowest form, unless the path has a lower one, and about 4.7 Å on the way, or 0.3 Å more in the larger cell). It leaves out the energy to form the defect, and any trapping at others.", "method": "Plane-wave PAW DFT in our DFT code, on the host's r²SCAN lattice, with the supercell fixed and all atoms free. Forms were relaxed from many starts and joined by climbing-image elastic bands, in r²SCAN at 420 eV, in 80 sites with one mean-value k-point. The search then went on from its low forms and hops in 320 sites with the Γ point. In all it took 102 relaxations and 37 bands in r²SCAN. r²SCAN's barrier is from single points on the deciding structures, at 520 eV with one mean-value k-point. HSE06's adds to each of those the change from r²SCAN to HSE06 in the 80-site cell, where both relaxed the forms and the bands. HSE06 had no search of its own. The barrier has no spin polarisation. Single points at 420 eV, with the searches' k-points, then tested the lowest form and the highest saddle against r²SCAN's triplet and, if that lay under 2.5 eV above, against a start with opposite spins. Warnings about magnetism can come from those. A charged cell has a uniform background, and no correction, which would nearly cancel in a barrier. There is no zero-point, thermal, spin–orbit or added dispersion term.", "known_errors": "Against measured barriers of interstitials, r²SCAN missed 13 in covalent semiconductors, mostly silicon, by 0.11 eV on average (at worst 0.75 too low); 5 of H, Li and He in TiO₂, SnO₂ and In₂O₃ by 0.42 eV on average (at worst 1.15 too low); and 10 loosely measured ones, most in nitrides, by 0.43 eV on average (at worst 1.15 too low). HSE06 did about as well. None was of a halogen or in HfO₂, ZrO₂ or Al₂O₃, and a measured barrier can include trapping or be along a harder direction. The search can miss a lower form or path. A second one, with other random starts and twice the effort, moved 3 of 97 barriers by over 0.1 eV. VASP, on the same structures, came within 0.02 eV of 18 r²SCAN barriers of closed-shell defects in hosts with a gap, on average, and 0.11 at worst.", "migration_barrier_eV": {"r2SCAN": 1.87, "HSE06": 2.02}, "r2SCAN_barrier_is_for_travel": "in all three dimensions", "directions": {"about": "These are r²SCAN's as relaxed, and those by extent count from form A. Directions and planes are in the conventional cell, and stand for their equivalents, which together may span more dimensions than one path does. All but the lowest had a lighter search, and so are upper bounds.", "r2SCAN_barriers_by_extent_of_travel_eV": {"in all three dimensions": 1.87}}, "path": {"about": "Structures and energies here are r²SCAN's as relaxed, before the final single points, and energies count from form A. A letter stands for all of a form's copies by symmetry, and a hop may be taken either way. Up to five of the lowest forms are listed, with those on the path. Other atoms than those named may lie well off their sites.", "forms": {"A": {"r2SCAN_energy_eV": 0.0, "is": "Al between the sites. Nearest to the guest are 4 O at 1.74 to 1.77 Å."}, "B": {"r2SCAN_energy_eV": 1.04, "is": "Al between the sites. Nearest to the guest are 6 O at 1.98 to 1.99 Å."}, "C": {"r2SCAN_energy_eV": 1.21, "is": "Al between the sites. Nearest to the guest are 4 O at 1.79 to 1.83 Å."}, "D": {"r2SCAN_energy_eV": 1.31, "is": "Al between the sites. Nearest to the guest are 5 O at 1.83 to 2.04 Å."}, "E": {"r2SCAN_energy_eV": 1.85, "is": "Al 0.8 Å from a site of Y, with a displaced Y atom 2.9 Å from it. Nearest to the guest are 4 O at 1.76 to 1.84 Å."}}, "hops": [{"hop": 1, "between": ["A", "C"], "largest_moves": "Al by 1.7 Å", "r2SCAN_energies_along_it_eV": [0.0, 0.45, 1.5, 1.87, 1.6, 1.21], "is_the_highest": true}, {"hop": 2, "between": ["C", "C"], "largest_moves": "O by 0.8 Å, O by 0.8 Å and Al by 0.6 Å", "r2SCAN_energies_along_it_eV": [1.21, 1.33, 1.31, 1.27, 1.21]}], "a_sequence_of_hops_that_repeats": [1, 2, 1], "at_the_highest_saddle": "Nearest to the guest are 3 O at 1.70 to 1.72 Å."}, "r2SCAN_as_relaxed_by_sites_in_the_supercell_eV": {"80": 1.94, "320": 1.87, "80, for the larger cell's form and saddle": 1.94}, "structures": {"about": "The cells are the host's r²SCAN ones. The atoms are those within 4.5 Å of the guest, in Å from it, as r²SCAN relaxed them. The saddle needn't lie beside the lowest form.", "space_group": "Ia-3 (206)", "conventional_cell_ang": [[10.609, 0.0, 0.0], [0.0, 10.609, 0.0], [0.0, 0.0, 10.609]], "supercell_ang": [[-10.609, 10.609, 10.609], [10.609, -10.609, 10.609], [10.609, 10.609, -10.609]], "lowest_form": ["Al 0.00 0.00 0.00", "O 0.96 -1.00 -1.06", "O -0.96 -1.00 1.06", "O -1.11 0.94 -1.00", "O 1.11 0.94 1.00", "Y 0.00 2.82 0.00", "O 1.42 1.87 -1.59", "O -1.42 1.87 1.59", "Y 0.00 -2.90 0.00", "Y 2.87 0.39 -0.41", "Y -2.87 0.39 0.41", "Y 0.11 0.44 -2.89", "Y -0.11 0.44 2.89", "O -1.32 -1.09 -3.70", "O 1.32 -1.09 3.70", "O 3.83 -0.63 1.27", "O -3.83 -0.63 -1.27", "O -1.38 -3.50 -1.63", "O 1.38 -3.50 1.63", "Y 2.33 -2.36 -2.68", "Y -2.34 -2.36 2.68", "O 3.91 -1.13 -1.62", "O -3.91 -1.13 1.62", "O 1.57 -0.72 -4.02", "O -1.57 -0.72 4.02", "O 1.50 -3.93 -1.28", "O -1.50 -3.93 1.28"], "highest_saddle": ["Al 0.00 0.00 0.00", "O 0.56 -0.42 1.55", "O -1.51 -0.47 -0.63", "O 0.59 1.56 -0.41", "Y -1.08 -2.34 0.97", "Y -0.91 1.26 -2.31", "Y 2.55 0.87 0.74", "O 0.57 -2.72 -0.58", "O 0.21 -0.44 -3.12", "O 3.01 -0.79 -0.68", "O -2.29 -0.83 2.07", "Y -3.13 0.82 0.70", "O -2.26 2.34 -0.79", "O -1.80 2.04 2.11", "Y 1.87 -1.85 -2.32", "Y -0.83 0.46 3.39", "Y -0.84 3.49 0.66", "O 0.31 -3.31 2.28", "Y 1.93 -1.89 3.00", "O 0.66 2.44 -3.27", "O -2.27 -3.43 -0.43", "O 3.51 -0.46 2.20", "O 3.51 2.10 -0.81", "Y 1.94 3.47 -1.70", "Y -3.51 -1.93 -1.68", "O 3.11 2.48 2.08"]}, "warnings_in_any_run_including_those_set_aside": {"cutoff_below_recommended": "The cutoff of 420 eV is below the recommended 500 eV.", "neb_end_point": "The first end point is at least 1.373 eV higher than another geometry on the same side of the energy maximum, so the barrier from this end point is underestimated.", "lost_moment": "An atom or the cell lost its initial magnetic moment."}, "run_times": ["a first look at one charge, with several r²SCAN relaxations side by side, in our DFT code (81 atoms): 156 s on 16 vCPUs (AMD EPYC).", "a stretch of the search, which is many r²SCAN relaxations and elastic bands, in our DFT code, 2 runs (81 to 321 atoms): 2,602 to 3,590 s each on 16 vCPUs (AMD EPYC).", "r²SCAN single point, in our DFT code, 2 runs (81 atoms): 22 to 32 s each on 16 vCPUs (AMD EPYC).", "r²SCAN single point, at the higher cutoff and on the finer mesh, in our DFT code, 2 runs (321 atoms): 187 to 189 s each on 16 vCPUs (AMD EPYC).", "relaxations in r²SCAN and then in HSE06, in our DFT code (81 atoms): 82 s on 16 vCPUs (AMD EPYC).", "elastic bands in r²SCAN and then in HSE06, with their ends' relaxations, in our DFT code (81 atoms): 290 s on 16 vCPUs (AMD EPYC).", "HSE06 single point, in our DFT code (81 atoms): 58 s on 16 vCPUs (AMD EPYC).", "r²SCAN single points that test a closed shell against spin-polarised states, in our DFT code, 3 runs (81 to 321 atoms): 59 to 529 s each on 16 vCPUs (AMD EPYC)."]}